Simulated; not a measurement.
{"formula": "Ba3Ti2MoO9", "space_group": "C2/m", "property": "band gap and magnetic moments under pressure", "method": {"name": "r²SCAN+U (U = 1.4 eV on Ti and 2.7 eV on Mo), from cells of slightly less and more volume with the shape and atoms relaxed, at 0 K", "program": "dft", "known_error": "In our tests of r²SCAN on nine mostly stiff crystals without moments, the gap's dE/d ln V was on average 1.0 eV from the measured one and its dE/dP 7 meV per GPa, though a soft crystal's error per GPa can be many times that, and those tests say nothing of a magnet's slopes."}, "notes": ["The remaining notes are on the crystal's structure and ground state.", "The gap in r²SCAN+U may be too narrow, but a U on Mo or W can also open a gap in a crystal that is really a metal.", "r²SCAN+U can choose the wrong magnetic order, or give one to a crystal that really has none.", "With a U, an order of the d orbitals can distort a crystal far more than it really does."], "values": {"gap_slope_with_pressure_meV_per_GPa": -11.7, "gap_slope_with_log_volume_eV": 2.06, "least_direct_gap_slope_with_log_volume_eV": 1.98, "log_moment_slope_with_log_volume": 0.43, "hydrostatic_bulk_modulus_GPa": 176}, "structure": {"cell": {"a": 9.897, "b": 5.672, "c": 6.98, "beta": 90.66}, "sites": [["Ba", "2a", 0, 0, 0], ["Ba", "4i", 0.3334, 0, 0.6683], ["Ti", "4i", 0.3314, 0, 0.1642], ["Mo", "2c", 0, 0, 0.5], ["O", "2b", 0, 0.5, 0], ["O", "4e", 0.25, 0.25, 0], ["O", "4i", 0.1735, 0, 0.3262], ["O", "8j", 0.0825, 0.2515, 0.6687]], "relaxed_in": "r²SCAN+U (U = 1.4 eV on Ti and 2.7 eV on Mo)", "starting_structure": "a calculated one from the Alexandria database"}, "ground_state": {"method": "r²SCAN+U", "program": "dft", "energy_above_hull_meV_per_atom": 4, "band_gap_eV": 0.64, "magnetic_order": "antiferromagnetic"}, "notes_on_the_results": {"notes": ["With 2% less and more volume (steps of 0.02 in ln V), and the shape and atoms relaxed, in the same magnetic order, the pressure changes by +3.68 and −3.36 GPa, which is a bulk modulus of 176 GPa. Each 1% of volume changes a by 0.34%, b by 0.33% and c by 0.33%, and the angles too.", "The r²SCAN+U gap changes by −42 meV when squeezed and by +41 meV when stretched, so dE/d ln V is 2.06 eV and dE/dP is −11.7 meV per GPa.", "The least direct gap changes by −40 meV when squeezed and by +39 meV when stretched, so its dE/d ln V is 1.98 eV and its dE/dP is −11.3 meV per GPa.", "The integral of the spin density's size, which is 0.14 μB per atom, changes by −0.87% when squeezed and by +0.87% when stretched, so d ln m/d ln V is 0.43.", "The remaining notes are on the crystal's structure and ground state.", "The crystal's relaxation began in space group P-3m1 with 15 atoms in the primitive cell, and didn't keep that symmetry."]}, "run_times": {"this_property": ["r²SCAN+U relaxation in a fixed cell, 9 runs (30 atoms, 112 k-points, spin-polarised): from 47 s (1 step) to 2.0 min (6 steps) on 16 vCPUs, summing to 15 min.", "r²SCAN+U single point with band energies, 3 runs (30 atoms, 112 k-points, spin-polarised): from 43 s (bands at 62 k-points) to 73 s (bands at 76 k-points) on 16 vCPUs (AMD EPYC), summing to 2.7 min.", "Together these used 4.6 vCPU-hours."]}}